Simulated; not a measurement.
{"material": "Cmcm HfSi₂(010) on P2₁3 PtAl(100)", "family": "joints between two conductors", "design": {"substrate": "PtAl", "film": "HfSi2", "fit": 1}, "method": "One abrupt interface between two stoichiometric slabs in vacuum, at 0 K, with the film strained to the substrate. Indices are on the axes of each space group's standard setting. Each crystal was relaxed beforehand in r²SCAN+rVV10 in VASP. The learned potential PET-MAD ranked its faces and endings, and with D3 chose the arrangement, and but for magnetic metals and some other magnets set the film's thinning and inner displacements and each slab's far face, which DFT holds as they are. r²SCAN+rVV10 in our DFT code (PAW, 480 eV, dipole correction) relaxed up to 6 Å on each side of the interface, and the same atoms of each slab alone, for up to three pairs of endings. The values are those of the pair with the highest work of separation less the cost of its two cuts, which is the potential's less what the bare slabs gain in DFT.", "check_against_measurements": {"summary": "The works were compared with published values for 30 pairs. The 6 pairs of solid elements, whose values rest on estimated surface energies, were 0.27 J/m² off (root mean square), but the 24 of a metal on a carbide, nitride or boride, mostly measured as liquid drops and then raised by 28% (the median by which the solid metals' calculated surface energies exceed their liquids' measured surface tensions), were 1.3 J/m² too high on average, and their differences hardly beat predicting none (1.15 against 1.26 J/m²). The work functions of 41 faces, nearly all of elements, were 0.31 eV off, and 0.11 eV too low on average. Works between other compounds, and the distance, are unchecked. About a fifth of the library was added after this comparison: most of its magnets, ordered alloys and semimetals, every crystal of over 24 atoms, and those with Pr, Nd or a noble gas.", "properties": {"work of separation": {"bar": "missed, with an error in a change of 1.18 J/m², against a bar of 0.45 and 1.44 for predicting no change", "least_change_taken_as_resolved": "1.45 J/m²"}, "contact potential": {"bar": "missed, with an error in a change of 0.41 eV, against a bar of 0.30 and 0.82 for predicting no change", "least_change_taken_as_resolved": "0.45 eV"}}}, "warnings": ["Nothing tests how far the two crystals would react in time, or whether this interface could be grown. Other faces, endings or oxygen contents can give very different values."], "caution": "Some of these results are doubtful; see the notes after them.", "substrate": {"formula": "PtAl", "space_group": "P2_13", "lattice_lengths_A": [4.869, 4.869, 4.869], "face": "(100)", "cells_in_the_ending": 1, "outer_planes_before_relaxing": "PtAl, PtAl at 0.9 Å, PtAl at 2.4 Å", "on_the_relaxed_bare_face": "each element's outermost atom lies at a depth of 0.0 Å for Al and 0.0 Å for Pt", "bare_work_function_eV": 4.56}, "film": {"formula": "HfSi2", "space_group": "Cmcm", "lattice_lengths_A": [3.649, 14.542, 3.638], "face": "(010)", "cells_in_the_ending": 1, "outer_planes_before_relaxing": "Hf, Si at 0.8 Å, Si at 2.3 Å", "on_the_relaxed_bare_face": "each element's outermost atom lies at a depth of 0.0 Å for Si and 0.8 Å for Hf", "note": "The lattice lengths are the unstrained crystal's, and the bare levels the strained film's.", "bare_work_function_eV": 4.27}, "fit": "9 cells of HfSi₂(010) on 5 of PtAl(100), with [100] along [012], in 118.5 Å² and 208 atoms; the film is strained by −0.2% and −0.6% in the plane and +0.6% along its normal", "values": {"work_of_separation_J_per_m2": 2.83, "shortest_distance_across_A": 2.45, "contact_potential_eV": -0.28}, "standard_errors": {"work_of_separation_J_per_m2": 0.09, "contact_potential_eV": 0.04, "shortest_distance_across_A": 0.04}, "definitions": {"work_of_separation_J_per_m2": "The energy to part the interface into two relaxed slabs, with the film still strained.", "shortest_distance_across_A": "The shortest distance between an atom of the substrate and one of the film.", "contact_potential_eV": "The film's work function less the substrate's, on the bare faces that join.", "standard_errors": "Rough allowances for tied endings, a field in a slab, charge in r²SCAN's bands or a semimetal's gap on the k-mesh. They aren't statistical, and leave out the method's own error."}, "search": ["the learned potential PET-MAD, with D3's dispersion, relaxed 40 placings of 3 pairs of endings, and has a work of separation of 3.14 J/m² for this one", "PtAl ends, before relaxing and in one cell of its face, in PtAl, PtAl at 0.9 Å, PtAl at 2.4 Å", "HfSi₂ ends, before relaxing and in one cell of its face, in Hf, Si at 0.8 Å, Si at 2.3 Å"], "other_endings": ["in the same DFT with HfSi₂ ending in Si, Hf at 0.8 Å, Si₂ at 2.9 Å, which ranks 0.08 J/m² behind: contact potential −0.21 eV and work of separation 2.66 J/m², with a bare work function of 4.35 eV for HfSi₂ and Si–Pt nearest across (its joined cell's furthest atom, of Pt, moved 0.99 Å)", "in the same DFT with HfSi₂ ending in Si₂, Hf at 2.1 Å, Si at 2.9 Å, which ranks 0.41 J/m² behind: contact potential +0.86 eV and work of separation 2.48 J/m², with a bare work function of 5.42 eV for HfSi₂ and Si–Pt nearest across (its joined cell's furthest atom, of Pt, moved 0.57 Å)", "another pair of endings ties with the first, in this ranking or in the potential's alone, so its values could have come first"], "bonding": "shortest distance across 2.45 Å (Si–Pt, the film's atom first); contacts within 1.17 times their covalent radii and 0.7 Å of both atoms' shortest: Si–Pt 5.1 per nm² at 2.45–2.66 Å, Hf–Pt 9.3 per nm² at 2.62–3.31 Å, Hf–Al 11.8 per nm² at 2.70–3.44 Å", "structure": {"cell_A": [[4.869, 9.738, 0.0], [-9.738, 4.869, 0.0], [0.0, 0.0, 38.4]], "symbols": "Pt Al Al Pt Pt Al Al Pt Pt Al Al Pt Pt Al Al Pt Pt Al Al Pt Pt Al Al Pt Pt Al Al Pt Pt Al Al Pt Pt Al Al Pt Pt Al Al Pt Pt Al Al Pt Pt Al Al Pt Pt Al Al Pt Pt Al Al Pt Pt Al Al Pt Pt Al Al Pt Pt Al Al Pt Pt Al Al Pt Pt Al Al Pt Pt Al Al Pt Pt Al Al Pt Pt Al Al Pt Pt Al Al Pt Pt Al Al Pt Pt Al Al Pt Si Si Hf Si Si Hf Si Si Hf Si Si Hf Si Si Hf Si Si Hf Si Si Hf Si Si Hf Si Si Hf Si Si Hf Si Si Hf Si Si Hf Si Si Hf Si Si Hf Si Si Hf Si Si Hf Si Si Hf Si Si Hf Si Si Hf Si Si Hf Si Si Hf Si Si Hf Si Si Hf Si Si Hf Si Si Hf Si Si Hf Si Si Hf Si Si Hf Si Si Hf Si Si Hf Si Si Hf Si Si Hf Si Si Hf Si Si Hf Si Si Hf Si Si Hf", "substrate_atoms": 100, "positions_from_the_learned_potential_A": [[-2.89, 7.72, 6.72], [-0.49, 6.84, 6.67], [-2.85, 5.32, 7.41], [-0.42, 9.28, 7.5], [-4.4, 6.82, 9.1], [-1.95, 7.77, 9.03], [-4.41, 9.26, 9.93], [-1.98, 5.33, 9.95], [-2.9, 7.77, 11.46], [-0.46, 6.85, 11.46], [-2.88, 5.33, 12.38], [-0.44, 9.26, 12.36], [-4.44, 6.82, 13.87], [-1.96, 7.75, 13.87], [-4.46, 9.25, 14.7], [-1.94, 5.32, 14.85], [-3.05, 7.73, 16.23], [-0.5, 6.81, 16.49], [-2.93, 5.32, 17.26], [-0.65, 9.37, 17.02], [-2.89, 12.59, 6.72], [-0.49, 11.71, 6.67], [-2.85, 10.19, 7.41], [-5.28, 4.41, 7.5], [-4.4, 11.69, 9.1], [-1.95, 12.64, 9.03], [-4.41, 14.13, 9.93], [-1.98, 10.2, 9.95], [-2.9, 12.64, 11.46], [-0.46, 11.71, 11.46], [-2.93, 10.2, 12.31], [-5.32, 4.42, 12.36], [-4.41, 11.71, 13.9], [-1.95, 12.66, 13.84], [-4.37, 14.14, 14.79], [-1.96, 10.24, 14.63], [-2.81, 12.66, 16.31], [-0.41, 11.77, 16.35], [-3.06, 10.21, 16.8], [-5.27, 4.5, 17.17], [-7.76, 7.72, 6.72], [-5.36, 6.84, 6.67], [-7.72, 5.32, 7.41], [-5.28, 9.28, 7.5], [0.47, 1.95, 9.1], [-6.82, 7.77, 9.03], [0.46, 4.39, 9.93], [-6.85, 5.33, 9.95], [-7.77, 7.77, 11.46], [-5.33, 6.85, 11.46], [-7.77, 5.34, 12.36], [-5.37, 9.27, 12.34], [0.46, 1.96, 13.91], [-6.88, 7.76, 13.9], [0.45, 4.36, 14.85], [-6.83, 5.34, 14.79], [-7.81, 7.83, 16.46], [-5.43, 6.92, 16.36], [-7.68, 5.4, 17.24], [-5.4, 9.38, 17.49], [1.98, 7.72, 6.72], [-5.36, 11.71, 6.67], [2.02, 5.32, 7.41], [4.45, 9.28, 7.5], [0.47, 6.82, 9.1], [2.92, 7.77, 9.03], [0.46, 9.26, 9.93], [-6.85, 10.2, 9.95], [1.97, 7.77, 11.46], [-5.33, 11.71, 11.46], [1.95, 5.34, 12.38], [4.41, 9.26, 12.38], [0.46, 6.81, 13.94], [2.88, 7.77, 13.92], [0.49, 9.27, 14.76], [-6.85, 10.18, 14.81], [1.9, 7.82, 16.43], [-5.38, 11.69, 16.32], [1.88, 5.49, 17.17], [4.34, 9.22, 17.13], [-2.89, 2.85, 6.72], [-0.49, 1.97, 6.67], [2.02, 10.19, 7.41], [-0.42, 4.41, 7.5], [0.47, 11.69, 9.1], [-1.95, 2.9, 9.03], [-4.41, 4.39, 9.93], [2.89, 10.2, 9.95], [-2.9, 2.9, 11.46], [-0.46, 1.98, 11.46], [1.99, 10.2, 12.37], [-0.46, 4.4, 12.39], [0.5, 11.72, 13.87], [-1.95, 2.89, 13.91], [-4.34, 4.39, 14.76], [2.9, 10.2, 14.82], [-2.89, 2.88, 16.45], [-0.46, 1.94, 16.45], [1.9, 10.17, 17.26], [-0.46, 4.37, 17.41], [1.11, 2.31, 31.73], [-7.81, 4.74, 31.72], [-7.01, 6.36, 29.57], [0.3, 0.68, 28.9], [-6.2, 7.99, 27.32], [1.11, 2.31, 26.55], [1.92, 3.93, 24.44], [-7.0, 6.36, 24.44], [-6.18, 8.0, 22.35], [1.08, 2.35, 21.53], [-7.01, 6.33, 20.01], [0.27, 0.73, 19.48], [2.73, 5.56, 31.73], [-6.19, 7.99, 31.72], [-5.38, 9.61, 29.57], [1.92, 3.93, 28.9], [-4.57, 11.23, 27.32], [2.73, 5.55, 26.55], [3.54, 7.18, 24.44], [-5.38, 9.61, 24.44], [-4.59, 11.18, 22.36], [2.75, 5.54, 21.55], [-5.37, 9.61, 20.02], [-7.8, 8.73, 19.38], [4.36, 8.8, 31.73], [-4.57, 11.23, 31.72], [-3.76, 12.86, 29.57], [3.54, 7.17, 28.9], [-7.82, 4.74, 27.32], [4.35, 8.8, 26.55], [0.3, 0.68, 24.44], [-3.76, 12.86, 24.44], [-7.84, 4.77, 22.36], [-5.3, 13.57, 21.34], [-3.83, 12.87, 18.58], [3.47, 7.16, 19.25], [-5.38, 5.56, 31.73], [-4.57, 3.12, 31.72], [-3.76, 4.74, 29.57], [-6.19, 3.93, 28.9], [-2.95, 6.36, 27.32], [-5.38, 5.55, 26.55], [-4.57, 7.18, 24.44], [-3.76, 4.74, 24.44], [-2.96, 6.34, 22.37], [-5.39, 5.56, 21.58], [-3.79, 4.8, 20.01], [-6.32, 3.87, 19.5], [-3.76, 8.8, 31.73], [-2.94, 6.36, 31.72], [-2.14, 7.99, 29.57], [-4.57, 7.17, 28.9], [-1.33, 9.61, 27.32], [-3.76, 8.8, 26.55], [-2.95, 10.42, 24.44], [-2.14, 7.99, 24.44], [-1.33, 9.66, 22.37], [-3.68, 8.72, 21.42], [-2.13, 8.02, 18.5], [-4.54, 7.18, 19.28], [-2.14, 12.05, 31.73], [-1.32, 9.61, 31.72], [-0.51, 11.23, 29.57], [-2.95, 10.42, 28.9], [-4.57, 3.12, 27.32], [-2.14, 12.04, 26.55], [-6.19, 3.93, 24.44], [-0.51, 11.23, 24.44], [-4.59, 3.11, 22.36], [-2.24, 12.08, 21.55], [-0.54, 11.21, 20.1], [-2.97, 10.47, 19.49], [-2.14, 3.93, 31.73], [-1.32, 1.5, 31.72], [-0.51, 3.12, 29.57], [-2.95, 2.3, 28.9], [0.3, 4.74, 27.32], [-2.14, 3.93, 26.55], [-1.32, 5.55, 24.44], [-0.51, 3.12, 24.44], [0.3, 4.77, 22.35], [-2.14, 3.89, 21.53], [-0.55, 3.2, 19.82], [-3.02, 2.43, 19.28], [-0.51, 7.18, 31.73], [0.3, 4.74, 31.72], [1.11, 6.36, 29.57], [-1.32, 5.55, 28.9], [1.92, 7.99, 27.32], [-0.52, 7.18, 26.55], [0.3, 8.8, 24.44], [1.11, 6.36, 24.44], [1.95, 7.99, 22.34], [-0.55, 7.26, 21.6], [1.12, 6.34, 20.07], [-1.36, 5.73, 19.62], [1.11, 10.43, 31.73], [1.93, 7.99, 31.72], [2.73, 9.61, 29.57], [0.3, 8.8, 28.9], [-1.33, 1.49, 27.32], [1.11, 10.42, 26.55], [-2.95, 2.31, 24.44], [2.73, 9.61, 24.44], [-1.32, 1.45, 22.34], [1.14, 10.44, 21.56], [2.7, 9.67, 19.92], [0.29, 8.74, 19.46]], "relaxed_positions_A": [[-2.89, 7.72, 6.72], [-0.49, 6.84, 6.67], [-2.85, 5.32, 7.41], [-0.42, 9.28, 7.5], [-4.4, 6.82, 9.1], [-1.95, 7.77, 9.03], [-4.41, 9.26, 9.93], [-1.98, 5.33, 9.95], [-2.9, 7.77, 11.46], [-0.46, 6.85, 11.46], [-2.88, 5.33, 12.37], [-0.46, 9.26, 12.35], [-4.46, 6.81, 13.88], [-1.98, 7.74, 13.89], [-4.48, 9.23, 14.72], [-1.93, 5.3, 14.82], [-3.05, 7.65, 16.27], [-0.5, 6.8, 16.49], [-2.93, 5.27, 17.26], [-0.63, 9.35, 17.02], [-2.89, 12.59, 6.72], [-0.49, 11.71, 6.67], [-2.85, 10.19, 7.41], [-5.28, 4.41, 7.5], [-4.4, 11.69, 9.1], [-1.95, 12.64, 9.03], [-4.41, 14.13, 9.93], [-1.98, 10.2, 9.95], [-2.9, 12.64, 11.46], [-0.46, 11.71, 11.46], [-2.94, 10.19, 12.31], [-5.33, 4.42, 12.35], [-4.42, 11.71, 13.89], [-1.96, 12.66, 13.86], [-4.38, 14.11, 14.79], [-1.96, 10.24, 14.63], [-2.81, 12.58, 16.38], [-0.41, 11.76, 16.34], [-3.07, 10.11, 16.8], [-5.26, 4.46, 17.17], [-7.76, 7.72, 6.72], [-5.36, 6.84, 6.67], [-7.72, 5.32, 7.41], [-5.28, 9.28, 7.5], [0.47, 1.95, 9.1], [-6.82, 7.77, 9.03], [0.46, 4.39, 9.93], [-6.85, 5.33, 9.95], [-7.77, 7.77, 11.46], [-5.33, 6.85, 11.46], [-7.78, 5.33, 12.36], [-5.37, 9.27, 12.34], [0.45, 1.95, 13.91], [-6.9, 7.75, 13.93], [0.44, 4.34, 14.87], [-6.85, 5.32, 14.81], [-7.84, 7.81, 16.53], [-5.45, 6.9, 16.39], [-7.7, 5.35, 17.22], [-5.43, 9.39, 17.49], [1.98, 7.72, 6.72], [-5.36, 11.71, 6.67], [2.02, 5.32, 7.41], [4.45, 9.28, 7.5], [0.47, 6.82, 9.1], [2.92, 7.77, 9.03], [0.46, 9.26, 9.93], [-6.85, 10.2, 9.95], [1.97, 7.77, 11.46], [-5.33, 11.71, 11.46], [1.95, 5.33, 12.37], [4.4, 9.27, 12.37], [0.44, 6.81, 13.94], [2.88, 7.76, 13.91], [0.47, 9.27, 14.74], [-6.87, 10.16, 14.82], [1.91, 7.79, 16.37], [-5.36, 11.68, 16.32], [1.84, 5.5, 17.17], [4.31, 9.22, 17.13], [-2.89, 2.85, 6.72], [-0.49, 1.97, 6.67], [2.02, 10.19, 7.41], [-0.42, 4.41, 7.5], [0.47, 11.69, 9.1], [-1.95, 2.9, 9.03], [-4.41, 4.39, 9.93], [2.89, 10.2, 9.95], [-2.9, 2.9, 11.46], [-0.46, 1.98, 11.46], [1.98, 10.19, 12.36], [-0.46, 4.4, 12.37], [0.49, 11.71, 13.85], [-1.95, 2.87, 13.91], [-4.36, 4.39, 14.75], [2.91, 10.19, 14.81], [-2.9, 2.87, 16.39], [-0.46, 1.94, 16.45], [1.9, 10.16, 17.22], [-0.49, 4.37, 17.45], [1.13, 2.36, 31.77], [-7.79, 4.79, 31.76], [-6.98, 6.42, 29.61], [0.32, 0.73, 28.94], [-6.17, 8.04, 27.36], [1.13, 2.36, 26.59], [1.94, 3.98, 24.48], [-6.98, 6.42, 24.48], [-6.14, 8.05, 22.37], [1.1, 2.4, 21.59], [-6.99, 6.4, 20.08], [0.31, 0.83, 19.46], [2.76, 5.61, 31.77], [-6.17, 8.04, 31.76], [-5.36, 9.66, 29.61], [1.94, 3.98, 28.94], [-4.55, 11.29, 27.36], [2.75, 5.6, 26.59], [3.57, 7.23, 24.48], [-5.36, 9.66, 24.48], [-4.57, 11.23, 22.4], [2.77, 5.59, 21.59], [-5.35, 9.66, 20.03], [-7.8, 8.8, 19.41], [4.38, 8.85, 31.77], [-4.54, 11.29, 31.76], [-3.74, 12.91, 29.61], [3.57, 7.23, 28.94], [-7.8, 4.79, 27.36], [4.38, 8.85, 26.59], [0.32, 0.74, 24.48], [-3.74, 12.91, 24.48], [-7.81, 4.83, 22.4], [-5.27, 13.63, 21.32], [-3.84, 12.97, 18.63], [3.45, 7.18, 19.23], [-5.36, 5.61, 31.77], [-4.54, 3.17, 31.76], [-3.74, 4.79, 29.61], [-6.17, 3.98, 28.94], [-2.93, 6.42, 27.36], [-5.36, 5.6, 26.59], [-4.55, 7.23, 24.48], [-3.74, 4.79, 24.48], [-2.94, 6.39, 22.41], [-5.37, 5.6, 21.63], [-3.77, 4.83, 20.04], [-6.31, 3.95, 19.51], [-3.74, 8.85, 31.77], [-2.92, 6.42, 31.76], [-2.11, 8.04, 29.61], [-4.55, 7.23, 28.94], [-1.3, 9.66, 27.36], [-3.74, 8.85, 26.59], [-2.92, 10.47, 24.48], [-2.11, 8.04, 24.48], [-1.3, 9.72, 22.39], [-3.63, 8.77, 21.38], [-2.13, 8.11, 18.54], [-4.53, 7.2, 19.28], [-2.11, 12.1, 31.77], [-1.3, 9.66, 31.76], [-0.49, 11.28, 29.61], [-2.92, 10.47, 28.94], [-4.55, 3.17, 27.36], [-2.11, 12.1, 26.59], [-6.17, 3.98, 24.48], [-0.49, 11.29, 24.48], [-4.56, 3.15, 22.38], [-2.23, 12.15, 21.55], [-0.52, 11.26, 20.12], [-2.98, 10.59, 19.46], [-2.11, 3.99, 31.77], [-1.3, 1.55, 31.76], [-0.49, 3.17, 29.61], [-2.92, 2.36, 28.94], [0.32, 4.79, 27.36], [-2.11, 3.98, 26.59], [-1.3, 5.6, 24.48], [-0.49, 3.17, 24.48], [0.31, 4.81, 22.37], [-2.11, 3.95, 21.57], [-0.55, 3.27, 19.86], [-3.0, 2.47, 19.25], [-0.49, 7.23, 31.77], [0.33, 4.79, 31.76], [1.13, 6.42, 29.61], [-1.3, 5.6, 28.94], [1.94, 8.04, 27.36], [-0.49, 7.23, 26.59], [0.32, 8.85, 24.48], [1.13, 6.42, 24.48], [1.98, 8.04, 22.37], [-0.53, 7.32, 21.62], [1.12, 6.4, 20.13], [-1.37, 5.81, 19.61], [1.13, 10.48, 31.77], [1.95, 8.04, 31.76], [2.76, 9.66, 29.61], [0.32, 8.85, 28.94], [-1.3, 1.55, 27.36], [1.13, 10.47, 26.59], [-2.92, 2.36, 24.48], [2.76, 9.66, 24.48], [-1.29, 1.51, 22.37], [1.18, 10.48, 21.56], [2.75, 9.72, 19.88], [0.33, 8.8, 19.45]], "largest_force_eV_per_A": 0.026}, "notes_on_the_results": {"warnings": ["The joined cell has rearranged, moving an atom of Si in HfSi₂ by 1.5 Å, and another search could end elsewhere.", "Alone, the slab of HfSi₂ has rearranged, moving an atom of Si by 1.5 Å, much as in the joined cell. Its bare levels are that slab's, and the work is measured against it."]}, "run_times": ["structure search with the learned potential PET-MAD and D3 (208 atoms): 420 s on 16 vCPUs (AMD EPYC).", "r²SCAN+rVV10 relaxation of a slab in our DFT code, 7 runs (100 to 208 atoms): 137 to 734 s each on 16 vCPUs (AMD EPYC, Intel Xeon).", "r²SCAN+rVV10 single point of a slab in our DFT code, 3 runs (208 atoms): 287 to 356 s each on 60 vCPUs (AMD EPYC, Intel Xeon).", "r²SCAN+rVV10 single point of a slab in our DFT code, 4 runs (100 to 108 atoms): 139 to 216 s each on 16 vCPUs (Intel Xeon)."]}